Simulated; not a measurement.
{"formula": "SrMg2Cu2", "space_group": "C2/m", "property": "plasma frequency and Fermi velocity", "method": {"name": "r²SCAN", "program": "The DFT code and BoltzTraP2 26.3.1", "known_error": "In our tests on 28 metals, its plasma frequencies missed the measured ones by 13% in the median and were mostly too high, most of all in the magnets Fe and FeSn, at 1.7 and 2.6 times the measured."}, "notes": ["BoltzTraP2 interpolated the bands from 3798 irreducible k-points. The sums over the Fermi surface are at 300 K, without spin–orbit coupling. The plasma frequency is Drude's, unscreened. All electrons are taken to have one mean free path λ, which isn't calculated. Correlations that make electrons heavier are left out."], "values": {"plasma_frequency_eV": 5.14, "rms_fermi_velocity_1e5_m_per_s": 6.8, "resistivity_times_mean_free_path_1e-16_ohm_m2": 13.8, "lowest_plasma_frequency_eV": 4.21, "highest_plasma_frequency_eV": 5.57, "resistivity_times_mean_free_path_along_best_axis_1e-16_ohm_m2": 12.3, "resistivity_times_mean_free_path_along_worst_axis_1e-16_ohm_m2": 18.3}, "structure": {"cell": {"a": 10.873, "b": 4.187, "c": 5.209, "beta": 104.12}, "sites": [["Sr", "2a", 0, 0, 0], ["Mg", "4i", 0.3404, 0, 0.4206], ["Cu", "4i", 0.2672, 0, 0.8883]], "relaxed_in": "r²SCAN", "starting_structure": "a calculated one from the Alexandria database"}, "ground_state": {"method": "r²SCAN", "program": "dft", "energy_above_hull_meV_per_atom": 48, "magnetic_order": "none"}, "notes_on_the_results": {"notes": ["The plasma frequency is 5.57 eV at 4° from the normal to the ab plane, 5.52 along b and 4.21 at 4° from a, with a root mean square of 5.14. On their own k-mesh, these sums have 0.50 states per eV and atom at the Fermi level.", "The resistivity times λ is 12.3 × 10⁻¹⁶ Ω m² at 2° from the normal to the ab plane, 12.4 along b and 18.3 at 2° from a, with a harmonic mean of 13.8."]}, "run_times": {"this_property": ["r²SCAN single point with band energies (5 atoms, 420 k-points, bands at 184 k-points): 16 s on 4 vCPUs (AMD EPYC).", "r²SCAN single point with band energies, 7 runs (5 atoms, 420 k-points): from 7 s (bands at 320 k-points) to 16 s (bands at 1,899 k-points) on 16 vCPUs (AMD EPYC), summing to 77 s.", "BoltzTraP2, band interpolation and Boltzmann transport, 3 runs (5 atoms, 4 bands): from 8 s (184 irreducible k-points) to 11 s (1,412 irreducible k-points) on 4 vCPUs (AMD EPYC), summing to 28 s.", "BoltzTraP2, band interpolation and Boltzmann transport (5 atoms, 4 bands, 3,798 irreducible k-points): 49 s on 32 vCPUs (AMD EPYC).", "Together these used 50 vCPU-minutes."]}}